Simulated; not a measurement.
{"molecule": "MgCp(NEt2)", "what": "The cross section and rate for the ionisation of (cyclopentadienyl)(diethylamido)magnesium by electrons, with its polarisability, in the gas", "formula": "C9H15MgN", "ligands": {"Cp": "cyclopentadienyl", "NEt2": "diethylamido"}, "about": "Each species is calculated as one molecule in vacuum, in its lowest form found. Molecules are chosen to fill series, and some have never been made.", "series": ["The ions of Mg(NEt2)X, in the gas", "The ions of MgCpX, in the gas"], "method": {"structure": "The lowest form found of the neutral, a singlet, from starts that the learned potential OrbMol-v2 proposed. It was relaxed in ωB97X-D3(BJ), in PySCF.", "cross_section": "The binary-encounter-Bethe (BEB) model of Kim and Rudd (Phys. Rev. A 50, 3954), a formula with no fitted constant, on the binding and kinetic energies of Hartree–Fock orbitals from PySCF 2.15.1. Those are in def2-TZVP. The level with the largest share (96%) of the orbital that ωB97X-D3(BJ)'s ion lacks is moved to ωB97M-V's vertical ionisation energy, as is any that lies above that, and the others keep Hartree–Fock's energies, which are often too deep. The rates depend strongly on those levels, so they're rougher than the peak. It's the total over all the ions that a collision gives, but leaves out excitation followed by autoionisation. Orbitals of like energies are listed together. Atoms beyond Ne have that basis uncontracted, and SBKJC core potentials, after Huo and Kim (Chem. Phys. Lett. 319, 576). Ionisation from those cores is left out.", "on_G₀W₀'s_levels": "The same sum, on ωB97X-D3(BJ)'s orbitals in that basis, with their binding energies from PySCF's G₀W₀ (density-fitted, by analytic continuation), and with no level moved. Each estimates a band of the photoelectron spectrum, without spin–orbit coupling, though beyond about 20 eV a real band often breaks up into satellites. Levels that DFT puts deeper than 40 eV only keep DFT's energies, and are marked so. A level's make-up is Löwdin's, in the free atoms' orbitals.", "dipole_and_polarisability": "ωB97M-V without its VV10 term, in PySCF, with all electrons in x2c-TZVPPall and diffuse functions. The polarisability is the electronic part alone, from the dipole in small static fields."}, "checks_against_measurements": ["On 13 measured peak cross sections of main-group molecules (etchants, CO2 and halides of Si, Ga, Ge and Sn), BEB on Hartree–Fock's levels is off by a mean of 1.54 Å² (20.6%), and it misses the limits that were set beforehand (20% in values, 50% in their differences, and 85% of those with the right sign). Its mean signed error is -9.8%, and its largest is 3.71 Å². Its differences between related molecules are 38% off, and 10 of the 11 that are clearly not zero have the right sign. On those 13, BEB on G₀W₀'s levels is off by 22.7%, and misses the limits too. On 7 more (alcohols, oxides of nitrogen and C2H2), which are too few to judge, the two are off by 12.5% and 20.6%, or 16.1% and 19.5% with a rough value for SiMe4.", "The rates, and the cross sections away from the peak, aren't checked.", "On 240 measured photoelectron bands up to 20 eV, of 50 small closed-shell molecules with no metal (matched in order), G₀W₀ is off by a mean of 0.24 eV (1.6%) and at most 1.0 eV, which passes the limit of 3% that was set beforehand. On 58 measured first bands of closed shells, many with heavy atoms, G₀W₀ is off by a mean of 0.15 eV (1.3%) and at most 0.5 eV, which passes the limit of 3% that was set beforehand. Radicals' aren't checked.", "On 16 measured polarisabilities (of hydrides, halides, three metallocenes and OsO4), ωB97M-V is off by a mean of 0.31 Å³ (3.6%), which passes the limit of 6% that was set beforehand, as do its trends. It had no case like this one, so this counts as unchecked."], "vertical_ionisation_energy_eV": {"ωB97M-V": 7.01, "PBE0-D3(BJ)": 6.83, "r²SCAN-D4": 6.76, "B2GP-PLYP-D3(BJ)": 7.01}, "Hartree–Fock_orbitals_[binding_eV,kinetic_eV,electrons]": [[8.1, 38.5, 2, "moved to the ionisation energy"], [8.9, 27.7, 4], [11.3, 38.8, 2], [12.5, 40.9, 2], [12.6, 28.8, 2], [13.6, 29.5, 4], [14.4, 36.5, 4], [14.5, 28.9, 2], [14.9, 24.2, 2], [15.0, 34.1, 4], [15.4, 30.2, 2], [16.0, 24.5, 2], [16.7, 28.9, 2], [16.9, 23.9, 2], [19.2, 25.8, 2], [20.1, 35.5, 4], [20.9, 34.8, 2], [22.2, 36.9, 2], [26.0, 40.1, 6], [27.6, 35.6, 2], [31.3, 44.4, 2], [31.9, 37.4, 2], [305.5, 435.9, 18], [421.1, 601.9, 2]], "BEB_cross_section_Å²": {"8 eV": 0.271, "10 eV": 1.22, "12 eV": 2.5, "15 eV": 4.9, "20 eV": 10.5, "30 eV": 18.7, "50 eV": 25.4, "70 eV": 26.7, "100 eV": 25.8, "200 eV": 20.3, "500 eV": 11.8, "1000 eV": 7.11}, "its_peak": {"eV": 72, "Å²": 26.7}, "BEB_rate_coefficient_for_Maxwellian_electrons_m³_per_s": {"kT = 2 eV": {"value": 1.5e-15, "with_the_methods'_highest_and_lowest_ionisation_energies": [1.5e-15, 1.6e-15]}, "kT = 3 eV": {"value": 8.2e-15, "with_the_methods'_highest_and_lowest_ionisation_energies": [8.2e-15, 8.7e-15]}, "kT = 5 eV": {"value": 4.3e-14, "with_the_methods'_highest_and_lowest_ionisation_energies": [4.3e-14, 4.4e-14]}, "kT = 10 eV": {"value": 2e-13, "with_the_methods'_highest_and_lowest_ionisation_energies": [2e-13, 2e-13]}}, "on_G₀W₀'s_levels": {"G₀W₀_levels_[binding_eV,kinetic_eV,electrons,make-up]": [[7.3, 39.4, 2, "74% N 2p"], [8.9, 29.3, 4, "98% C 2p"], [10.4, 39.9, 2, "51% N 2p, 20% C 2p"], [11.7, 41.8, 2, "69% C 2p"], [12.0, 29.5, 2, "51% C 2p, 48% H 1s"], [12.8, 31.7, 2, "56% C 2p, 36% H 1s"], [13.0, 28.5, 2, "50% C 2p, 41% H 1s"], [13.1, 37.0, 4, "78% C 2p"], [13.7, 29.1, 4, "70% C 2p"], [13.8, 35.1, 4, "70% C 2p, 27% H 1s"], [14.1, 27.6, 2, "77% C 2p"], [15.0, 25.0, 2, "64% C 2p, 32% H 1s"], [15.5, 29.4, 2, "58% C 2p, 20% H 1s"], [15.6, 24.1, 2, "60% C 2p, 26% H 1s"], [17.5, 26.1, 2, "57% C 2p, 30% H 1s"], [18.0, 36.3, 4, "48% C 2p, 25% C 2s"], [18.7, 35.5, 2, "34% C 2p, 27% H 1s"], [19.8, 38.2, 2, "39% C 2s, 33% H 1s"], [22.5, 40.9, 6, "51% C 2s, 26% C 2p"], [24.2, 36.5, 2, "57% C 2s, 26% H 1s"], [26.5, 44.8, 2, "36% N 2s, 35% C 2s"], [27.0, 38.0, 2, "64% C 2s, 25% C 2p"], [279.6, 435.5, 18, "99% C 1s", "DFT's"], [390.1, 601.4, 2, "100% N 1s", "DFT's"]], "BEB_cross_section_Å²": {"8 eV": 0.171, "10 eV": 1.08, "12 eV": 2.46, "15 eV": 5.66, "20 eV": 12.1, "30 eV": 21.4, "50 eV": 28.5, "70 eV": 29.7, "100 eV": 28.5, "200 eV": 22.2, "500 eV": 12.8, "1000 eV": 7.72}, "its_peak": {"eV": 70, "Å²": 29.7}, "BEB_rate_coefficient_for_Maxwellian_electrons_m³_per_s": {"kT = 2 eV": 1.4e-15, "kT = 3 eV": 8.7e-15, "kT = 5 eV": 4.8e-14, "kT = 10 eV": 2.2e-13}, "agreement": "Its first level, at 7.29 eV, is 4% above ωB97M-V's vertical ionisation energy. Its peak is 11% above that on Hartree–Fock's levels, and its rate at kT = 3 eV is 6% above theirs."}, "in_ωB97M-V": {"dipole_moment_D": 0.5, "mean_polarisability_Å³": 19.8}, "atoms_in_ωB97X-D3(BJ)_Å": "Mg 0.000 0.000 0.000; C -0.230 -0.109 2.298; C 1.001 0.545 2.012; C 0.705 1.757 1.329; C -0.708 1.851 1.192; C -1.285 0.698 1.792; H -0.344 -1.054 2.833; H 1.995 0.190 2.288; H 1.433 2.495 0.988; H -1.254 2.674 0.727; H -2.352 0.481 1.869; C -1.216 0.884 -2.642; C -0.503 -0.442 -2.881; N 0.101 -0.925 -1.663; C 0.793 -2.181 -1.828; C 1.409 -2.637 -0.510; H -0.506 1.653 -2.285; H -2.013 0.771 -1.884; H -1.688 1.274 -3.557; H 0.255 -0.303 -3.684; H -1.236 -1.174 -3.289; H 1.598 -2.104 -2.593; H 0.108 -2.976 -2.198; H 0.629 -2.773 0.262; H 2.137 -1.893 -0.138; H 1.942 -3.595 -0.609", "run_times": ["ωB97X-D3(BJ) relaxations of a neutral species, with its vibrations, and its single points in four functionals and with spin–orbit coupling, and its ions at that structure, its Hartree–Fock orbitals and its dipole in small fields, in PySCF (26 atoms): 928 s on 16 vCPUs (Intel Xeon).", "ωB97X-D3(BJ) single points of a neutral and its cation, with the neutral's Hartree–Fock orbitals and G0W0 levels, in PySCF (26 atoms): 197 s on 16 vCPUs (AMD EPYC)."]}